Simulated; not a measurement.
{"formula": "CaMgP2Se6", "space_group": "R3", "property": "electronic permittivity and Born charges", "method": {"name": "HSE06 perturbation theory, with the ions held, on the structure from r²SCAN+rVV10", "program": "dft", "known_error": "In our tests of HSE06 on 19 crystals without moments, the electronic permittivity was typically 2% from the measured one, and at worst 35% too low."}, "notes": ["The indices and the reflectance, at normal incidence, hold well below the gap and above the vibrations, and the polarisability is by Clausius and Mossotti's relation. A single permittivity is a mean over directions, and the single index and the reflectance follow from the mean electronic permittivity. The principal indices are listed lowest first, and the birefringence is their spread.", "Tensors have x along a and y in the plane of a and b, and a Born tensor is that of the atom at its site's listed position, with a row for each direction of the field. An element's sites are numbered in the structure's order.", "The structure's stability wasn't tested in HSE06.", "The remaining notes are on the crystal's structure and ground state.", "The gap in r²SCAN+rVV10 is typically 20 to 30% too narrow, by our tests."], "structure": {"cell": {"a": 6.579, "c": 20.338}, "sites": [["Ca", "3a", 0, 0, 0], ["Mg", "3a", 0, 0, 0.3408], ["P", "3a", 0, 0, 0.615], ["P", "3a", 0, 0, 0.7251], ["Se", "9b", 0.0044, 0.6327, 0.9175], ["Se", "9b", 0.0228, 0.3397, 0.4236]], "relaxed_in": "r²SCAN+rVV10", "starting_structure": "a calculated one from the Materials Project"}, "values": {"electronic_permittivity": 5.52, "refractive_index": 2.35, "principal_refractive_indices": [2.113, 2.459, 2.459], "birefringence": 0.347, "reflectance_below_the_gap": 0.162, "electronic_polarisability_Å3_per_formula_unit": 36.5, "electronic_permittivity_tensor": [[6.05, 0, 0], [0, 6.05, 0], [0, 0, 4.46]], "born_charges_e": [{"site": "Ca", "mean": 2.11, "tensor": [[2.53, -0.01, 0], [0.01, 2.53, 0], [0, 0, 1.27]]}, {"site": "Mg", "mean": 2.15, "tensor": [[2.55, 0.01, 0], [-0.01, 2.55, 0], [0, 0, 1.35]]}, {"site": "P1", "mean": 1.7, "tensor": [[2.17, 0.36, 0], [-0.36, 2.17, 0], [0, 0, 0.76]]}, {"site": "P2", "mean": 1.72, "tensor": [[2.25, -0.21, 0], [0.21, 2.25, 0], [0, 0, 0.66]]}, {"site": "Se1", "mean": -1.28, "tensor": [[-1.43, -0.21, 0.04], [-0.05, -1.7, -0.16], [0.07, 0.03, -0.72]]}, {"site": "Se2", "mean": -1.27, "tensor": [[-1.44, -0.19, -0.05], [-0.25, -1.75, -0.11], [0.03, 0.04, -0.63]]}]}, "ground_state": {"method": "r²SCAN+rVV10", "program": "dft", "energy_above_hull_meV_per_atom": 28, "magnetic_order": "none"}, "run_times": {"this_property": ["HSE06 single point (10 atoms, 25 k-points): 14 s on 16 vCPUs (AMD EPYC).", "HSE06 DFPT permittivity and Born charges with their ground state (10 atoms, 25 k-points, further k-points of its own for the field's response): 68 s on 16 vCPUs (AMD EPYC).", "Together these used 22 vCPU-minutes."]}}